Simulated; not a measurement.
{"formula": "Sn3IrS8", "space_group": "C2/m", "property": "Mössbauer parameters", "of": {"nucleus": "193Ir"}, "method": {"name": "r²SCAN+rVV10", "program": "dft", "known_error": "These runs use's own PAW data, which differ from the ground state's."}, "notes": ["Spin–orbit coupling is left out, which can move the gradients at and beside Sn and Ir. In our tests it moved some heavy elements' by next to nothing, and Bi's in Bi₂Se₃ by over half."], "values": {"sites": {"Ir": {"isomer_shift_mm_per_s": -0.67, "quadrupole_splitting_mm_per_s": 1.17, "Vzz_1e21_V_per_m2": 7.38, "asymmetry": 0.42, "Vzz_axis": "at 58° to its shortest bond (to S)"}}}, "structure": {"cell": {"a": 12.724, "b": 7.318, "c": 8.293, "beta": 139.12}, "sites": [["Sn", "2a", 0, 0, 0], ["Sn", "4e", 0.25, 0.25, 0], ["Ir", "2b", 0, 0.5, 0], ["S", "4i", 0.0303, 0, 0.7262], ["S", "4i", 0.4664, 0, 0.2475], ["S", "8j", 0.1986, 0.2678, 0.2448]], "relaxed_in": "r²SCAN+rVV10", "starting_structure": "a calculated one, made by putting other elements into a structure from the Materials Project or the Crystallography Open Database and relaxing it with the learned potential PET-OMat"}, "ground_state": {"method": "r²SCAN+rVV10", "program": "dft", "energy_above_hull_meV_per_atom": 35, "magnetic_order": "none"}, "notes_on_the_results": {"notes": ["The parameters are for atoms at rest. Velocities are for the γ ray of 73 keV. The splitting has the sign of eQVzz, for the ground level's tabulated quadrupole moment Q of +751 mb (Stone, IAEA, INDC(NDS)-0833, 2021).", "By Löwdin's projections in the DFT code, Ir's d orbitals hold 7.74 electrons, and dxy + dx²−y² − (dxz + dyz)/2 − dz² is +0.04, with z along the axis of Vzz. These counts move charge from anions to cations, so they compare only between sites with like neighbours, and to about 0.03 electron. A positive imbalance makes Vzz more positive, but uneven p orbitals, which aren't counted, often outweigh it.", "The isomer shift is against Ir metal, from the density at the nucleus by a straight line that is fitted to the measured shifts of 7 sites. So few sites make the known error itself unsure, and five of them are complex ions, which we calculated in salts of our own choice.", "The remaining notes are on the crystal's structure and ground state.", "The ground state's Fermi level lies about 0.3 eV below a gap of about 1.7 eV, with 1 hole between them for every 12 atoms."]}, "run_times": {"this_property": ["r²SCAN+rVV10 single point with electric field gradients (12 atoms, 800 k-points): 2.0 min on 4 vCPUs (Intel Xeon).", "r²SCAN+rVV10 single point with electric field gradients on a coarser k-mesh as a check (12 atoms, 336 k-points): 56 s on 4 vCPUs (Intel Xeon).", "r²SCAN+rVV10 single point (12 atoms, 336 k-points): 25 s on 16 vCPUs (AMD EPYC).", "Together these used 18 vCPU-minutes."]}}